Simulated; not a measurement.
{"formula": "InN", "space_group": "Fm-3m", "property": "phonon spectrum", "method": {"name": "harmonic phonons by finite displacements in r²SCAN", "program": "The DFT code for the forces and phonopy 4.13 for the interpolation, with our own scripts for the force constants and sums", "known_error": "In our tests of r²SCAN on insulators without moments, the highest optical frequency at Γ, without any longitudinal shift, was typically 1.3% from the measured one (91 crystals) and the entropy at 298 K 1.2% (62), with nine in ten within about 6 and 4%, but one soft polar mode was 30% too low."}, "notes": ["The force constants are from frozen waves at 11 distinct wavevectors, on a superlattice that is at least 16 Å across.", "The LO–TO splitting is from Born charges and ε∞ found by perturbation theory with r²SCAN.", "The optical frequencies at Γ are without the shift of the longitudinal modes.", "The sums over the modes are given whether or not the crystal survives to each temperature, and leave out anharmonicity and thermal expansion.", "An instability between the calculated wavevectors could be missed, as could a weak one to a uniform strain.", "The Debye temperature is that of a Debye spectrum with the same mean frequency, and can lie far from the usual one, which rests on the sound waves.", "The dispersion's lines are in the reciprocal axes of the conventional cell, and run from Γ up to the wave that doubles the primitive cell. A point with * is interpolated, which is least sure for the lowest branches, and can make a real mode imaginary. At ζ = 0 the longitudinal modes have their shift for that direction.", "The remaining notes are on the crystal's structure and ground state.", "A real form can lie above another if it is made at high pressure or temperature. DFT can also misrank two forms, as r²SCAN puts rutile above anatase, and hcp Co above bcc."], "caution": "The crystal's structure or ground state is in some doubt; see the notes after the results.", "structure": {"cell": {"a": 4.655}, "sites": [["In", "4a", 0, 0, 0], ["N", "4b", 0.5, 0.5, 0.5]], "relaxed_in": "r²SCAN", "starting_structure": "a calculated one from the Materials Project"}, "values": {"has_imaginary_modes": false, "highest_frequency_cm-1": 568, "optical_frequencies_at_gamma_cm-1": [283, 283, 283], "highest_longitudinal_frequency_at_gamma_cm-1": 556, "frequencies_at_zone_boundary_cm-1": {"L": [122, 122, 242, 242, 267, 547], "X": [129, 129, 196, 392, 392, 500]}, "dispersion_cm-1": {"(ζ, 0, 0)": {"ζ = 0": [0, 0, 0, 283, 283, 556], "ζ = 1/4*": [64, 64, 101, 309, 309, 548], "ζ = 1/2": [102, 102, 171, 353, 353, 534], "ζ = 3/4*": [122, 122, 195, 387, 387, 510], "ζ = 1": [129, 129, 196, 392, 392, 500]}, "(ζ, ζ, 0)": {"ζ = 0": [0, 0, 0, 283, 283, 556], "ζ = 1/4": [72, 88, 146, 268, 334, 559], "ζ = 1/2": [118, 145, 214, 259, 422, 529], "ζ = 3/4": [131, 181, 182, 350, 473, 479], "ζ = 1": [129, 129, 196, 392, 392, 500]}, "(ζ, ζ, ζ)": {"ζ = 0": [0, 0, 0, 283, 283, 556], "ζ = 1/8*": [50, 50, 98, 286, 286, 565], "ζ = 1/4*": [90, 90, 182, 288, 288, 566], "ζ = 3/8*": [113, 113, 244, 265, 265, 553], "ζ = 1/2": [122, 122, 242, 242, 267, 547]}}, "density_of_states": {"bin_width_cm-1": 40, "percent_of_modes": [0, 2, 9, 22, 9, 8, 4, 7, 7, 8, 5, 3, 6, 9, 1]}, "mean_frequency_cm-1": 281, "mean_frequency_by_element_cm-1": {"In": 156, "N": 405}, "debye_temperature_of_the_mean_frequency_K": 539, "widest_gap_cm-1": 0, "zero_point_energy_meV_per_atom": 52.2, "vibrational_free_energy_meV_per_atom": {"50 K": 52, "100 K": 50, "200 K": 39, "298 K": 19, "600 K": -82, "1000 K": -272}, "vibrational_entropy_J_per_K_mol_atoms": {"50 K": 1.4, "100 K": 6.0, "200 K": 15.7, "298 K": 23.5, "600 K": 39.3, "1000 K": 51.7}, "isochoric_heat_capacity_J_per_K_mol_atoms": {"50 K": 3.7, "100 K": 10.1, "200 K": 17.7, "298 K": 20.9, "600 K": 23.8, "1000 K": 24.5}, "isochoric_specific_heat_at_298_K_J_per_g_K": 0.325, "mean_on_site_force_constant_N_per_m": {"In": 187, "N": 144}, "rms_displacement_along_one_axis_at_298_K_Å": {"In": 0.062, "N": 0.074}, "rms_displacement_along_one_axis_at_0_K_Å": {"In": 0.032, "N": 0.057}}, "measured": ["Measured on InN (P63mc): Debye temperature 660 K (298 K).", "Measured on InN (wurtzite, P63mc): Debye temperature 660 K (calorimetric, calorimetry).", "Measured on InN (P63mc): heat capacity 41.7 J/(mol K) (298 K).", "Measured on InN (P63mc): heat capacity 41.2 J/(mol K), or 20.6 J/(K·mol of atoms) (298 K).", "Measured on InN (P63mc): heat capacity 41.2 J/(mol K) (298 K).", "Measured on InN (F-43m): highest zone-centre phonon 457 cm⁻¹ (film, Raman scattering).", "Measured on InN (P63mc): standard entropy 10.4 cal/(mol K) (298.15 K).", "Measured on InN (hexagonal, P63mc): standard entropy 43.5 J/(mol K) (298 K).", "Measured on InN (wurtzite, P63mc): zone-centre LO phonon 597 cm⁻¹ (80 K, A1, Raman).", "Measured on InN (wurtzite, P63mc): zone-centre LO phonon 592 cm⁻¹ (300 K, E1, 488 nm excitation, Raman scattering).", "Measured on InN (wurtzite, P63mc): zone-centre LO phonon 596 cm⁻¹ (300 K, E1)."], "ground_state": {"method": "r²SCAN", "program": "dft", "energy_above_hull_meV_per_atom": 169, "magnetic_order": "none"}, "notes_on_the_results": {"notes": ["The zone's boundary is listed only where a wave doubles the cell. The softest mode there has 100% of its kinetic energy on In, and moves the atoms mostly across the wavevector. In moves furthest.", "The spectrum has no gap wider than 6 cm⁻¹.", "The remaining notes are on the crystal's structure and ground state.", "The crystal lies 169 meV per atom above another structure of this formula, a measured one (COD 1010169) in space group P6_3mc.", "In r²SCAN, a gap as narrow as this crystal's is often half the real one, or less."]}, "run_times": {"this_property": ["r²SCAN single point, 3 runs (2 atoms, 3,456 k-points): 7 to 25 s each on 4 vCPUs (AMD EPYC), summing to 57 s.", "r²SCAN single point, 14 runs: from 7 s (4 atoms, 1,728 k-points) to 35 s (16 atoms, 432 k-points) on 16 vCPUs (AMD EPYC), summing to 5.5 min.", "r²SCAN DFPT permittivity and Born charges with their ground state (2 atoms, 10×10×10 k-mesh, 13×13×13 k-mesh for the density and further k-points of its own for the field's response): 11 s on 4 vCPUs (AMD EPYC).", "phonopy, phonon spectrum and thermal properties from given force constants (2 atoms): 2 s on 4 vCPUs (Intel Xeon).", "phonopy, phonon density of states from given force constants (2 atoms): 2 s on 4 vCPUs (Intel Xeon).", "phonopy, phonon dispersion from given force constants (2 atoms): 1 s on 4 vCPUs (Intel Xeon).", "Together these used 93 vCPU-minutes."]}}